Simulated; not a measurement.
{"formula": "Sc4Rh2ZnGa", "space_group": "R-3m", "property": "Bader charges", "method": {"name": "r²SCAN, with Bader's analysis of the density", "program": "our DFT code", "known_error": "In our tests on over 100 crystals, our DFT code's and VASP's mean charges of an element differed by 0.01 e in the median, and by about 0.3 e at most, in perchlorates, where our DFT code's match a calculation with all the electrons."}, "notes": ["A Bader charge is not an oxidation state: in a salt it's usually smaller, and in an alloy it also counts how the atoms share the space.", "Our own script averages the atoms' charges, and gives any maximum of the density on a bond between two like atoms of a non-metal or metalloid to those atoms.", "Electrons between the atoms, as in an electride, count as an atom's unless the density has a maximum there."], "structure": {"cell": {"a": 4.629, "c": 22.7}, "sites": [["Sc", "6c", 0, 0, 0.1241], ["Sc", "6c", 0, 0, 0.3742], ["Rh", "6c", 0, 0, 0.2496], ["Zn", "3a", 0, 0, 0], ["Ga", "3b", 0, 0, 0.5]], "relaxed_in": "r²SCAN", "starting_structure": "a calculated one from the Alexandria database"}, "values": {"mean_charges_e": {"Sc": 1.53, "Rh": -2.0, "Zn": -0.95, "Ga": -1.17}, "mean_basin_volumes_Å3": {"Sc": 11.0, "Rh": 26.9, "Zn": 20.2, "Ga": 22.4}}, "ground_state": {"method": "r²SCAN", "program": "our DFT code", "energy_above_hull_meV_per_atom": 53, "magnetic_order": "none"}, "run_times": {"this_property": ["Our DFT code, r²SCAN single point with Bader charges (8 atoms, 784 k-points): 23 s on 4 vCPUs (AMD EPYC)."]}}